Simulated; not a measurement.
{"formula": "SbClF10", "space_group": "Pbcm", "property": "relaxed structure and formation energy", "method": {"name": "r²SCAN+rVV10", "program": "dft", "known_error": "On crystals of molecules or chains in our tests, it missed measured formation enthalpies by 0.07 eV per atom and volumes by 3% on average; but in 131 F-rich crystals, r²SCAN+rVV10, mostly without a U, made every volume smaller than the measured one, by 6% on average. Its competing phases and elements may have used any of our builds. Put on one zero, their energies agreed within 0.13 meV per atom in nine of ten, but about one magnetic run in fifty ended in another state."}, "notes": ["A learned potential took the relaxation's first steps, and DFT finished it. No distortion of lower symmetry was looked for, except any that an order of spins or orbitals brings, so the crystal may be unstable against one.", "The values with spin–orbit coupling rest on a further run, with no atom moved. All the others leave it out.", "The hull is built from a list of measured and predicted phases of these elements, in the same method. Most of those were relaxed by a learned potential and then loosely by DFT, which in a few left the potential's cell as it was.", "The cohesive energy is relative to free atoms, and not to free molecules.", "A label such as F1 counts that element's sites, in the structure's order.", "The formation energy is relative to rhombohedral Sb, Cl₂ molecules and F₂ molecules.", "Our list of phases has no other structure of this formula, so none was compared.", "In a crystal of molecules, the gap in r²SCAN+rVV10 was typically 35 to 45% narrower than by G₀W₀ in our tests."], "values": {"formation_energy_eV_per_atom": -1.598, "energy_above_hull_meV_per_atom": 0, "cohesive_energy_eV_per_atom": 2.68, "band_gap_eV": 3.46, "gap_is_direct": true, "least_direct_gap_eV": 3.46, "density_g_per_cm3": 3.37, "volume_Å3_per_atom": 14.24, "magnetic_order": "none", "formation_energy_with_spin_orbit_eV_per_atom": -1.594, "band_gap_with_spin_orbit_eV": 3.46, "least_direct_gap_with_spin_orbit_eV": 3.46, "dimensions_of_bonding": 0, "is_polar": false, "nearest_neighbours_Å": {"Cl–F": 1.56, "Sb–F": 1.88}, "neighbours": {"Sb": "6 F (4 at 1.88, 1 at 1.92 and 1 at 1.93 Å) [SbF₆ octahedron]", "Cl": "6 F (4 at 1.56 to 1.65 and 2 at 2.31 to 2.33 Å)", "F1, F2, F5 and F7": "1 Sb at 1.88 to 1.93 Å", "F3, F6 and F8": "1 Cl at 1.56 to 1.65 Å", "F4": "1 Sb at 1.92 Å and 1 Cl at 2.31 Å (Sb–F–Cl 168°)"}, "lowest_mixture_of_other_formulas": [{"formula": "Sb2ClF15", "space_group": "P2_1/c", "share_of_atoms": 0.75, "formation_energy_eV_per_atom": -1.888, "structure_is_by_analogy": true}, {"formula": "ClF5", "space_group": "Cmc2_1", "share_of_atoms": 0.25, "formation_energy_eV_per_atom": -0.723, "structure_is_from": "the Materials Project"}], "energy_above_that_mixture_meV_per_atom": -1}, "structure": {"cell": {"a": 5.893, "b": 15.046, "c": 7.707}, "sites": [["Sb", "4d", 0.097, 0.143, 0.25], ["Cl", "4d", 0.4068, 0.8439, 0.25], ["F", "4d", 0.1021, 0.5453, 0.25], ["F", "4d", 0.1565, 0.7238, 0.25], ["F", "4d", 0.1925, 0.9044, 0.25], ["F", "4d", 0.2948, 0.2448, 0.25], ["F", "4d", 0.355, 0.0693, 0.25], ["F", "4d", 0.4057, 0.4168, 0.25], ["F", "8e", 0.0946, 0.1468, 0.0064], ["F", "8e", 0.4059, 0.6513, 0.5359]], "relaxed_in": "r²SCAN+rVV10", "before_relaxation": {"source": "a calculated one from the Materials Project", "space_group": "Pbcm", "cell": {"a": 5.872, "b": 15.034, "c": 7.961}, "sites": [["Sb", "4d", 0.0917, 0.1419, 0.25], ["Cl", "4d", 0.4122, 0.8414, 0.25], ["F", "4d", 0.1008, 0.5418, 0.25], ["F", "4d", 0.17, 0.7195, 0.25], ["F", "4d", 0.1931, 0.9006, 0.25], ["F", "4d", 0.2787, 0.2474, 0.25], ["F", "4d", 0.3569, 0.0716, 0.25], ["F", "4d", 0.4035, 0.4164, 0.25], ["F", "8e", 0.0893, 0.1461, 0.0139], ["F", "8e", 0.4108, 0.6536, 0.5421]]}}, "notes_on_the_results": {"notes": ["Through its 6 F, Sb shares corners with 2 Cl. Through its 6 F, Cl shares corners with 2 Sb.", "The strongest bonds, judged by their lengths, form separate SbF₆ and ClF₄ groups, and the shortest contact between those is Cl–F at 2.31 Å.", "The relaxed crystal is itself among the listed phases, one from the Materials Project, and the Materials Project or the COD lists a sample in its space group.", "No moments survive from a start with parallel spins.", "The band gap is direct, at the zone-boundary point k = (0.5, 0, 0). The valence bands are as high at Γ, to within 0.01 eV. Here k is in the reciprocal axes of the conventional cell."]}, "run_times": {"relaxation_and_ground_state": ["The learned potential PET-MAD, first guess at the structure, which DFT may not use (48 atoms): 19 s on 4 vCPUs (Intel Xeon).", "r²SCAN+rVV10 single point (48 atoms, 12 k-points, spin-polarised): 11 s on 16 vCPUs (Intel Xeon).", "r²SCAN+rVV10 single point (48 atoms, 8 k-points): 19 s on 4 vCPUs (Intel Xeon).", "r²SCAN+rVV10 relaxation, 2 runs (48 atoms): 16 s (60 k-points, 2 steps) and 28 s (12 k-points, 11 steps) on 16 vCPUs (Intel Xeon).", "r²SCAN+rVV10 single point with band energies, 3 runs (48 atoms, 18 k-points): from 16 s (bands at 20 k-points) to 24 s (bands at 37 k-points) on 16 vCPUs (Intel Xeon), summing to 58 s.", "r²SCAN+rVV10+SOC single point with band energies, 2 runs (48 atoms, 8 k-points, bands at 13 k-points): 45 s each on 16 vCPUs (Intel Xeon).", "Together these used 57 vCPU-minutes."]}}